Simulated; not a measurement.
{"material": "amorphous As₄₆Te₅₄", "nominal_atomic_percent": {"As": 46.0, "Te": 54.0}, "how_its_cells_were_made": "A learned potential (a NEP) cooled 6 melts of about 100 atoms (starting temperature 1200 K) at 0.7 K/ps, under 0.3 GPa, and another, PET-MAD, annealed them. VASP, in r²SCAN+rVV10 without spin, then relaxed each glass's atoms and volume at 0 K. The melts were cooled under a load, which was chosen to bring six trial glasses near their measured densities. So fast a quench leaves more disorder than a real glass has, and the composition may really crystallise or unmix.", "cell": "Number 1 of 6. One cell's values scatter about the glass's.", "atoms_in_the_cell": {"As": 46, "Te": 54}, "structure": {"method": "A learned potential's quench, last relaxed in r²SCAN+rVV10 by our DFT code.", "cubic_cell_side_angstrom": 14.789, "positions_angstrom": {"As": [[3.84, 4.4, 0.55], [1.81, 9.14, 8.35], [13.83, 1.04, 12.79], [10.47, 2.76, 12.08], [8.49, 8.37, 11.53], [14.06, 1.26, 10.32], [6.02, 7.33, 3.88], [14.53, 3.12, 3.65], [8.46, 5.8, 13.13], [6.29, 8.45, 0.2], [9.15, 4.16, 5.65], [9.19, 5.32, 3.45], [4.11, 7.51, 2.26], [11.49, 4.45, 6.28], [4.0, 2.0, 14.69], [0.29, 0.82, 4.42], [2.81, 3.98, 2.73], [1.19, 12.15, 4.35], [2.63, 10.26, 0.59], [1.8, 9.75, 4.1], [1.11, 5.43, 9.11], [14.69, 7.23, 1.55], [3.71, 6.48, 6.86], [11.35, 2.96, 8.28], [1.13, 14.37, 9.97], [8.41, 9.17, 13.93], [14.58, 12.28, 10.03], [1.75, 1.29, 0.75], [10.3, 11.52, 10.71], [1.41, 1.59, 13.1], [11.25, 4.71, 2.04], [3.81, 9.91, 2.7], [7.14, 10.31, 8.78], [8.63, 11.61, 7.23], [3.26, 13.09, 3.36], [11.16, 6.57, 7.59], [11.2, 0.87, 0.34], [8.65, 5.02, 9.98], [6.06, 6.25, 13.78], [14.38, 11.85, 7.58], [0.75, 3.48, 1.43], [5.58, 4.88, 7.21], [13.34, 14.37, 0.83], [14.68, 9.61, 2.51], [7.95, 10.74, 11.05], [3.0, 7.07, 9.19]], "Te": [[6.15, 13.68, 11.98], [13.17, 7.63, 14.18], [3.88, 2.86, 7.49], [5.96, 7.74, 10.95], [12.82, 14.01, 7.1], [12.66, 6.59, 3.14], [10.38, 0.16, 12.61], [2.92, 0.78, 4.13], [2.08, 12.83, 0.98], [6.0, 14.35, 7.78], [6.07, 4.94, 10.51], [14.63, 1.52, 6.94], [2.02, 10.77, 10.45], [5.77, 4.79, 4.52], [10.66, 11.4, 14.24], [7.36, 13.24, 3.87], [8.74, 13.93, 8.46], [2.41, 7.22, 13.1], [12.02, 5.1, 9.66], [8.59, 3.3, 13.88], [9.57, 7.14, 0.29], [5.48, 0.6, 1.55], [8.74, 2.66, 8.85], [13.18, 9.63, 4.69], [7.5, 10.74, 2.5], [6.63, 1.39, 5.38], [5.48, 1.11, 10.45], [9.83, 13.65, 1.51], [4.73, 10.15, 13.71], [7.35, 14.77, 14.31], [12.69, 3.3, 13.51], [9.59, 7.61, 4.78], [2.39, 3.65, 10.54], [5.18, 8.51, 6.08], [12.08, 2.38, 3.03], [1.95, 12.57, 6.82], [14.15, 7.49, 6.26], [5.11, 11.88, 9.23], [14.13, 8.45, 8.86], [0.82, 5.03, 12.46], [8.5, 6.7, 7.95], [9.97, 9.6, 2.82], [9.31, 1.68, 4.81], [0.3, 8.97, 12.55], [1.55, 4.17, 6.69], [13.26, 12.41, 13.91], [5.64, 12.19, 5.79], [10.8, 10.57, 8.33], [12.02, 14.38, 9.85], [1.93, 13.87, 12.44], [6.33, 4.76, 1.21], [12.25, 13.24, 2.96], [2.17, 6.39, 3.62], [11.57, 9.68, 12.11]]}}, "density": {"method": "The volume that VASP's r²SCAN+rVV10 gave after the learned potential's quench.", "known_error": "It was about 4% under the measured density in 32 chalcogenide glasses and films.", "g_per_cm3": 5.31}, "thermal_conductivity": {"method": "Calculated by the harmonic theory of Allen and Feldman, in r²SCAN+rVV10 without spin, by our plane-wave PAW DFT code. That relaxed the cell's atoms again at its volume, to 0.003 eV/Å, and found its force constants by perturbation theory, at 300 eV and Γ. They were interpolated to 4×4×4 wavevectors, with the long-ranged forces of the Born charges. A mode's diffusivity sums its couplings to the others by the heat flux, and we gave that sum's delta function a Gaussian's standard deviation of 0.31 meV, which is four spacings of the lower half of the modes. The modes have Bose–Einstein statistics, and the structure is frozen at every temperature. Anharmonicity, the long free paths of sound waves, any electrons' heat and a film's interfaces are left out.", "known_error": "It usually reads low, and it failed its check on changes. For about 35 chalcogenide glasses and films at room temperature, it gave a median of about 0.75 of the measured value, and 0.6 to 1.15 for eight in ten. Most bulk selenides read about 0.7, as did Ge₂Sb₂Te₅, the best-measured film, while one laboratory's films and two Te-rich glasses mostly read high. It followed the changes among bulk Ge–Ga–Se glasses, but among like tellurides it did worse than assuming none. Other temperatures are unchecked, and many such glasses soften or crystallise below 600 K.", "cautions": ["Some of these results are doubtful; see the notes after them."], "at_300_k_w_per_m_k": 0.127, "along_x_y_and_z_at_300_k_w_per_m_k": [0.115, 0.131, 0.135], "by_temperature_w_per_m_k": {"100 K": 0.119, "150 K": 0.124, "200 K": 0.125, "250 K": 0.126, "300 K": 0.127, "400 K": 0.127, "500 K": 0.128, "600 K": 0.128}, "notes_on_the_results": {"cautions": ["In this cell, some interpolated modes away from Γ are imaginary, and are left out."]}}, "dielectric_response": {"method": "Perturbation theory in r²SCAN+rVV10 by our DFT code, on one shifted k-point, with the ions' part from the harmonic modes at Γ. One soft mode can dominate that part in a cell.", "known_error": "These weren't checked against measurements, and defect levels in a quenched cell's gap can inflate them. In 99 chalcogenide cells the electronic constant was a median 6% above that of a method in VASP, and the static one 9%. In this cell, the program warned that the k-points may be too few for this response.", "electronic_dielectric_constant": 15.8, "static_dielectric_constant": 26.5, "mean_born_charges_e": {"As": 0.63, "Te": -0.53}}, "run_times": ["r²SCAN+rVV10 relaxation, perturbation theory with a field and Allen–Feldman sums in our DFT code (100 atoms): 2,867 s on 16 vCPUs (AMD EPYC)."]}